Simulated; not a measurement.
{"formula": "Cr2Mn5N2", "space_group": "C2/m", "property": "electric field gradients and quadrupole couplings", "method": {"name": "r²SCAN", "program": "dft", "known_error": "In our tests on 74 crystals, none a known magnet or with a U, 83 quadrupole couplings lay typically 10% from the measured ones, but small ones can be far off, and in four salts with nearly degenerate d orbitals Fe's Mössbauer splittings were mostly 1.6 to 3 times too large."}, "notes": ["The gradients are for atoms at rest. Vzz is the tensor's principal value of largest size. A coupling is the size of eQVzz/h, for the isotope's tabulated quadrupole moment Q (Stone, IAEA, INDC(NDS)-0833, 2021). A site's number counts its element's sites in the structure's order.", "The gradients are those of the magnetic state, whose order, uneven filling of the orbitals or slight distortion can give a site a gradient or an asymmetry that the structure's symmetry forbids. Where it makes a site's atoms differ, the largest is given. An NQR line leaves out the hyperfine field of that order, which would split it.", "The remaining notes are on the crystal's structure and ground state.", "r²SCAN can give a metal moments that are too large, or that the real one lacks, and can choose the wrong order.", "r²SCAN's large moments on Mn made several metals' volumes over 5% too large in our tests."], "caution": "Some of these results are doubtful; see the notes after them.", "values": {"sites": {"Cr": {"Vzz_1e21_V_per_m2": -5.46, "asymmetry": 0.08, "isotope": "53Cr", "quadrupole_coupling_size_MHz": 19.8, "highest_NQR_line_MHz": 9.91}, "Mn1": {"Vzz_1e21_V_per_m2": -7.8, "asymmetry": 0.1, "Vzz_axis": "towards a neighbouring N", "isotope": "55Mn", "quadrupole_coupling_size_MHz": 62.2, "highest_NQR_line_MHz": 18.6}, "Mn2": {"Vzz_1e21_V_per_m2": -2.96, "asymmetry": 0.51, "Vzz_axis": "towards a neighbouring N", "isotope": "55Mn", "quadrupole_coupling_size_MHz": 23.6, "highest_NQR_line_MHz": 6.78}, "Mn3": {"Vzz_1e21_V_per_m2": -3.9, "asymmetry": 0.41, "Vzz_axis": "along b (towards a neighbouring N)", "isotope": "55Mn", "quadrupole_coupling_size_MHz": 31.1, "highest_NQR_line_MHz": 9.04}, "N": {"Vzz_1e21_V_per_m2": -1.61, "asymmetry": 0.21, "isotope": "14N", "quadrupole_coupling_size_MHz": 0.798, "highest_NQR_line_MHz": 0.64}}}, "structure": {"cell": {"a": 8.601, "b": 4.09, "c": 6.459, "beta": 103}, "sites": [["Cr", "4i", 0.443, 0, 0.2933], ["Mn", "2a", 0, 0, 0], ["Mn", "4i", 0.1359, 0, 0.4218], ["Mn", "4i", 0.2799, 0, 0.8393], ["N", "4i", 0.2203, 0, 0.1503]], "relaxed_in": "r²SCAN", "starting_structure": "a calculated one from the Alexandria database"}, "ground_state": {"method": "r²SCAN", "program": "dft", "energy_above_hull_meV_per_atom": 76, "magnetic_order": "antiferromagnetic", "kind_of_order_is_decided_in_this_method": false}, "notes_on_the_results": {"notes": ["By Löwdin's projections, Mn1's d orbitals hold 5.59 electrons, and dxy + dx²−y² − (dxz + dyz)/2 − dz² is +0.15, with z along the axis of Vzz; Mn2's d orbitals hold 5.57 electrons, and dxy + dx²−y² − (dxz + dyz)/2 − dz² is +0.08, with z along the axis of Vzz; Mn3's d orbitals hold 5.56 electrons, and dxy + dx²−y² − (dxz + dyz)/2 − dz² is +0.10, with z along the axis of Vzz. These counts move charge from anions to cations, so they compare only between sites with like neighbours, and to about 0.03 electron. A positive imbalance makes Vzz more positive, but uneven p orbitals, which aren't counted, often outweigh it.", "At Cr and N, a coarser mesh of k-points may change the gradient by up to a quarter, or by 0.04 × 10²¹ V/m² where it is small.", "The remaining notes are on the crystal's structure and ground state.", "The magnetic order is undecided, since the lowest states are too close to rank with confidence."]}, "run_times": {"this_property": ["r²SCAN single point with electric field gradients, 2 runs (18 atoms, spin-polarised): 76 s (864 k-points) and 84 s (405 k-points) on 16 vCPUs.", "r²SCAN single point (18 atoms, 392 k-points, spin-polarised): 43 s on 16 vCPUs (AMD EPYC).", "Together these used 54 vCPU-minutes."]}}